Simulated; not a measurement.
{"formula": "RbCr(PO4)2", "space_group": "P-3", "property": "magnetic ground state among collinear orders", "method": {"name": "r²SCAN+U (U = 1 eV on Cr)", "program": "dft", "known_error": "On oxides and halides with a U in our tests, it told rightly whether a magnet has a net moment or is an antiferromagnet in 158 of 184, missed measured ordered moments by 0.3 μB on average, and gave an order to 10 of 11 that really have none. Its competing phases and elements may have used any of our builds. Put on one zero, their energies agreed within 0.13 meV per atom in nine of ten, but about one magnetic run in fifty ended in another state."}, "notes": ["The moments are spins alone, and a site's is that within a sphere whose radius is about 0.4 of its atom's shortest bond.", "A label such as O1 counts that element's sites, in the structure's order.", "The polarisation is averaged over about 0.1 eV."], "caution": "Some of these results are doubtful; see the notes after them.", "values": {"magnetic_order": "ferromagnetic", "kind_of_order_is_decided_in_this_method": false, "net_moment_μB_per_formula_unit": 1.0, "magnetisation_T": 0.068, "site_moments_μB": {"Cr": 1.57, "O1": -0.1, "O2": -0.09}, "spin_polarisation_at_fermi_level_percent": 100, "whole_band_gap_of_the_insulating_spin_eV": 2.88, "list_of_orders": [{"order": "parallel spins", "energy_meV_per_magnetic_atom": 0}, {"order": "spins opposed in none of the Cr–Cr pairs at 4.79 Å and all at 8.56 Å", "energy_meV_per_magnetic_atom": 0.3}, {"order": "spins opposed in 1/3 of the Cr–Cr pairs at 4.79 Å and none at 8.56 Å", "energy_meV_per_magnetic_atom": 58}, {"order": "spins opposed in 2/3 of the Cr–Cr pairs at 4.79 Å and all at 8.56 Å", "energy_meV_per_magnetic_atom": 100}]}, "structure": {"cell": {"a": 4.791, "c": 8.561}, "sites": [["Rb", "1a", 0, 0, 0], ["Cr", "1b", 0, 0, 0.5], ["P", "2d", "1/3", "2/3", 0.3096], ["O", "2d", "1/3", "2/3", 0.1351], ["O", "6g", 0.0578, 0.3432, 0.3737]], "relaxed_in": "r²SCAN+U (U = 1 eV on Cr)", "starting_structure": "a calculated one from the Alexandria database"}, "ground_state": {"method": "r²SCAN+U", "program": "dft", "energy_above_hull_meV_per_atom": 112}, "notes_on_the_results": {"notes": ["By their coarse meshes of k-points, the list's energies can be several meV off.", "The magnetic order is undecided, since the lowest states are too close to rank with confidence. One of them has opposed spins and no net moment, and the values are for another.", "This is the lowest state found from 12 collinear starts. The list's distances and energies, per Cr, are from rougher runs with fewer k-points, on the structure relaxed from parallel spins. With the full k-points, and relaxed only where that promised a gain, the best other state lies 0.4 meV per Cr higher. The list leaves out further states, from +100 up.", "The electrons with a U may settle in several states, and this is the lowest that a search found in this cell.", "It is a half-metal, with its gap in the minority spin.", "The crystal comes out as a metal with its U, which suits insulators: a U favours moments, and an order of charges or orbitals that would open a gap can be missed."]}}